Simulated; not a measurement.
{"formula": "Ba2Pd4Sn3Sb", "space_group": "P-4m2", "property": "Mössbauer parameters", "of": {"nucleus": "119Sn"}, "method": {"name": "r²SCAN", "program": "dft", "known_error": "In our tests its isomer shifts missed 27 measured ones by 0.12 mm/s on average, and its splittings were typically a quarter off, and too large for tin(II)."}, "notes": ["The parameters are for atoms at rest. Velocities are for the γ ray of 23.87 keV. The splitting has the sign of eQVzz, for the excited level's tabulated quadrupole moment Q of −132 mb (Stone, IAEA, INDC(NDS)-0833, 2021). A site's number counts its element's sites in the structure's order.", "The isomer shift is against CaSnO₃ or SnO₂, from the density at the nucleus by a straight line that is fitted to the measured shifts of 27 sites. How well it ranks similar crystals hasn't been tested.", "Spin–orbit coupling is left out, which can move the gradients at and beside Sn and Sb. In our tests it moved some heavy elements' by next to nothing, and Bi's in Bi₂Se₃ by over half."], "values": {"sites": {"Sn1": {"isomer_shift_mm_per_s": 2.2, "quadrupole_splitting_mm_per_s": 1.54, "Vzz_1e21_V_per_m2": -18.6, "asymmetry": 0, "Vzz_axis": "along c"}, "Sn2": {"isomer_shift_mm_per_s": 1.91, "quadrupole_splitting_mm_per_s": 0.24, "Vzz_1e21_V_per_m2": -2.87, "asymmetry": 0.29, "Vzz_axis": "along c (towards a neighbouring Pd)"}}, "mean_isomer_shift_mm_per_s": 2.01}, "structure": {"cell": {"a": 4.832, "c": 10.551}, "sites": [["Ba", "2g", 0, 0.5, 0.249], ["Pd", "1a", 0, 0, 0], ["Pd", "1b", 0.5, 0.5, 0], ["Pd", "2g", 0, 0.5, 0.6258], ["Sn", "1c", 0.5, 0.5, 0.5], ["Sn", "2g", 0, 0.5, 0.8867], ["Sb", "1d", 0, 0, 0.5]], "relaxed_in": "r²SCAN", "starting_structure": "a calculated one from the Alexandria database"}, "ground_state": {"method": "r²SCAN", "program": "dft", "energy_above_hull_meV_per_atom": 18, "magnetic_order": "none"}, "notes_on_the_results": {"notes": ["At Sn2, a coarser mesh of k-points changes the quadrupole splitting by 0.02 mm/s.", "By Löwdin's projections, Sn1's valence shell holds 1.48 s and 2.60 p electrons, of which the p orbital along the axis of Vzz holds 1.03 electrons, and the two across it 0.79 each on average; Sn2's valence shell holds 1.41 s and 2.74 p electrons, of which the p orbital along the axis of Vzz holds 0.95 electrons, and the two across it 0.90 each on average. These counts move charge from anions to cations, so they compare only between sites with like neighbours, and to about 0.03 electron. In our tests such counts followed large changes of a gradient, but not always those of about 10%. In a few test crystals an s electron was worth about +3.6 mm/s of shift, and a p electron −0.4."]}, "run_times": {"this_property": ["r²SCAN single point with electric field gradients, 2 runs (10 atoms): 19 s (768 k-points) and 35 s (1,620 k-points) on 16 vCPUs (AMD EPYC).", "r²SCAN single point (10 atoms, 384 k-points): 35 s on 4 vCPUs (AMD EPYC).", "Together these used 17 vCPU-minutes."]}}